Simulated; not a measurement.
{"formula": "Zn2GeSiP4", "space_group": "I-4", "property": "point defect", "of": {"defect": "P vacancy"}, "method": {"name": "DD-RSH-CAM supercell at one k-point, with the atoms held where r²SCAN left them after a search in PBEsol, and corrected for its size", "program": "VASP 6.6.1, with our DFT code for the band gap and the permittivities, and pydefect 0.10.1 for the correction", "known_error": "Seven anion vacancies' levels were 0.2 eV from measured ones on average."}, "notes": ["Charges from +3 to −1 were calculated, in a supercell of 48 atoms whose images lie 10.1 Å apart. There, at one mean-value k-point, away from Γ, VASP relaxed 13 defect structures with PBEsol, and then, with r²SCAN, the best at each charge that the defect held. A relaxation stops, often at its first step in the second functional, once it is predicted to gain under 4 meV more in the first or 8 meV in the second, and that gain is counted. One that runs out of steps may have up to 50 meV left. The size correction (after Kumagai and Oba) uses a static permittivity of 11.7 to 11.9 by axis.", "The remaining notes are on the crystal's structure and ground state.", "The gap in r²SCAN is typically 20 to 30% too narrow, by our tests."], "structure": {"cell": {"a": 5.413, "c": 10.595}, "sites": [["Zn", "2a", 0, 0, 0], ["Zn", "2c", 0, 0.5, 0.25], ["Ge", "2b", 0, 0, 0.5], ["Si", "2d", 0, 0.5, 0.75], ["P", "8g", 0.2395, 0.2563, 0.6277]], "relaxed_in": "r²SCAN", "starting_structure": "a calculated one from the Open Quantum Materials Database"}, "values": {"host_band_gap_eV": 1.95, "stable_charges": [1, 0, -1], "transition_levels": [{"charges": "+1/0", "above_valence_band_eV": 0.74, "below_conduction_band_eV": 1.21}, {"charges": "0/-1", "above_valence_band_eV": 1.17, "below_conduction_band_eV": 0.78}]}, "ground_state": {"method": "r²SCAN", "program": "our DFT code", "energy_above_hull_meV_per_atom": 0, "magnetic_order": "none"}, "notes_on_the_results": {"notes": ["VASP then ran DD-RSH-CAM on five of the defect's structures and on the perfect cell, with the atoms held. Those are the states that were stable in r²SCAN or might become so, and the hybrid hasn't tested any other charge. The valence-band top is the perfect cell's highest level, moved by r²SCAN's step from its k-point to the true top, and the gap of 2.0 eV is DD-RSH-CAM's by our DFT code. DD-RSH-CAM's share of exact exchange falls from 100% at short range to 10% at long range, which is the inverse of the crystal's electronic permittivity, and is half way between at 0.4 Å.", "As the Fermi level rises through the gap, the defect's charge goes from +1 to 0, then −1. (+1/0) lies 0.74 eV above the valence-band top and 1.21 eV below the conduction-band bottom. (0/−1) lies 1.17 eV above the valence-band top and 0.78 eV below the conduction-band bottom.", "Counting from the valence-band top, the study from r²SCAN's energies, in HSE06's gap of 1.9 eV, has (+1/0) at 0.72 eV; (0/−1) at 1.20 eV. That puts (+1/0) 1.17 eV and (0/−1) 0.68 eV below HSE06's conduction-band bottom.", "At a charge of +1, its nearest Si (at first 2.26 Å away) moves about 0.1 Å outwards, its nearest Ge (at first 2.33 Å away) moves about 0.35 Å inwards, and its 2 nearest Zn (at first 2.36 Å away) move about 0.35 Å outwards. At a charge of 0, with one unpaired electron and 49% of the atoms' spin on one Si and one Ge, its nearest Si (at first 2.26 Å away) moves about 0.05 Å inwards, its nearest Ge (at first 2.33 Å away) moves about 0.35 Å inwards, and its 2 nearest Zn (at first 2.36 Å away) move about 0.3 Å outwards. At a charge of −1, its nearest Si (at first 2.26 Å away) moves about 0.25 Å inwards, its nearest Ge (at first 2.33 Å away) moves about 0.35 Å inwards, and its 2 nearest Zn (at first 2.36 Å away) move about 0.2 Å outwards."]}, "run_times": {"this_property": ["Our DFT code, r²SCAN DFPT permittivity and Born charges with their ground state (8 atoms, 5×5×5 k-mesh, further k-points of its own for the field's response): 12 s on 16 vCPUs (AMD EPYC).", "Our DFT code, RPA@r²SCAN dielectric matrix at one q-point with its ground state (8 atoms, 4 k-points, 647 empty bands, 150 eV screening cutoff): 10 s on 16 vCPUs (AMD EPYC).", "Our DFT code, DD-RSH-CAM single point (8 atoms, 5×5×5 k-mesh): 57 s on 16 vCPUs (AMD EPYC).", "Our DFT code, DD-RSH-CAM's screened stand-in single point with band energies (8 atoms, 5×5×5 k-mesh, bands at 3 k-points): 85 s on 16 vCPUs (AMD EPYC).", "Our DFT code, r²SCAN single point (8 atoms, 75 k-points): 7 s on 4 vCPUs (AMD EPYC).", "Our DFT code, HSE06 single point with band energies, 2 runs (8 atoms, 5×5×5 k-mesh): 62 s (bands at 1 k-point) and 91 s (bands at 3 k-points) on 16 vCPUs (AMD EPYC).", "Our DFT code, r²SCAN single point with band energies (8 atoms, 128 k-points, bands at 4 k-points): 10 s on 4 vCPUs (AMD EPYC).", "Our DFT code, r²SCAN DFPT Γ-point phonons, permittivity and Born charges with their ground state (8 atoms, 5×5×5 k-mesh, further k-points of its own for the field's response): 27 s on 16 vCPUs (AMD EPYC).", "pydefect, finite-size charge corrections, 18 runs: 2 to 3 s each on 4 vCPUs, summing to 39 s.", "Its runs, timed or not, include those on the perfect crystal, and the semilocal search for the defect's structures."]}}